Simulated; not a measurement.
{"material": "amorphous SiO₂/largely crystalline HfO₂ with an oxide layer of 75% Ti and 25% Ga", "family": "dipole layers between amorphous silica and largely crystalline hafnia", "design": {"dopant": "Ga", "codopant": "Ti", "share": 75}, "added_cations_1e14_per_cm2": {"Ga": 1.81, "Ti": 5.44}, "method": "Learned potentials made this structure. NEP89 quenched the two films, and PET-MAD relaxed them, and then, with every mass set to 25 u, melted the middle of the stack at 5000 K, held it at 3200 K for 4.5 ps, cooled it to 1400 K in 9 ps and then to 100 K, and relaxed it. r²SCAN at 500 eV (PAW, Γ point, dipole correction) then relaxed it for up to 12 steps, towards 0.12 eV/Å. Atoms tagged 0 stayed where the potentials put them, and those tagged 2 moved as one body. The undoped stacks' and crystalline oxides' values were calculated beforehand in the DFT code, with the same PAW files. A threshold shift is the vacuum step of a blank, which is the same stack with a layer of HfO₂, less this stack's.", "check_against_measurements": "This method missed its check: for six elements, differences between mean shifts were 0.32 V off, where 0.25 was allowed and predicting no change gives 0.44. That supports a large change's direction, and not its size. The other quantities are unchecked. No measured shift was compared for Ga. Measured with Ti alone, in other stacks: about +0.25 V for 1 nm of its oxide (Maeng et al., Applied Physics Letters 96, 082905, 2010).", "limits": "There is no silicon channel, gate metal or fixed charge, and the layer was put at the interface by hand. The potentials have no explicit long-range electrostatics. PET-MAD's energies favour large dipoles more than r²SCAN's do, so it probably exaggerates differences between layers. The slab's free faces can set its gap. The melt's height is fixed by an assumed volume for each oxide, which the added thickness mostly repeats.", "note": "This is one small glass. Its step scatters from glass to glass by 0.6 to 1.2 V, depending on the layer, so only the mean of many is a prediction. A state's shares are as the DFT code divides it among the atoms, and another division would give other shares.", "zero_of_the_shifts": "The blank only adds HfO₂ to HfO₂, which should shift nothing, yet its vacuum step lies 0.26 ± 0.05 V from that of the stack with no layer, for an unknown cause. So the zero of these shifts is unsure by about that much, and those from the blank were mostly more negative than the measured ones.", "threshold_shift_of_all_cells_V": {"mean": 0.003, "standard_error": 0.065, "cells": 126, "mean_from_the_stack_with_no_layer": 0.259}, "r2SCAN": {"vacuum_step_hafnia_less_silica_eV": -1.112, "slab_gap_eV": 3.203, "highest_filled_state_shares": {"Si": 0.03, "O": 0.96, "Hf": 0.0, "Ti": 0.01, "Ga": 0.01}, "lowest_empty_state_shares": {"Si": 0.01, "O": 0.2, "Hf": 0.01, "Ti": 0.77, "Ga": 0.0}, "threshold_shift_V": -0.306, "largest_force_left_eV_per_angstrom": 0.099, "dopants": {"Ga": {"effective_coordination_number": 3.59, "oxygen_bond_angstrom": 1.86, "share_of_its_oxygens_on_Si": 0.75, "share_of_its_oxygens_on_Hf": 0.0}, "Ti": {"effective_coordination_number": 3.91, "oxygen_bond_angstrom": 1.849, "share_of_its_oxygens_on_Si": 0.45, "share_of_its_oxygens_on_Hf": 0.45}}, "Si_O_Si_bridges": 40, "oxygens_on_one_Si": 16, "O_O_bonds": 0}, "structure_from_the_learned_potentials": {"cell_angstrom": [10.5, 10.5, 29.0], "elements": "Si O O Si Si Si Si O O Si Si O Si O O O O O O Si O O Si O O O O Si O Si O Si O O O O O O Si O O O Si O Si O Si Si O Si O Si Si O O Si O O O O O O O Si O Si O O O O O O O O O Hf Hf Hf O O O Hf O Hf O Hf O Hf Hf Hf O O O Hf O O Hf Hf O O Hf Hf O O O Hf O O Hf O O Hf O O O O O Hf Hf O O Hf O O Hf O O Hf Hf O O O O O O O O O O O Hf O O O Ti O Ti O O O Ti O O O Ti Ga O O Ti Ga O O O Ti O O O", "tags": "00011000001101010111011001100101111101110100111110001101111001001010101012121222221222212211211211212121112211121121212211221222211121121121112211111111111111111111111", "positions_angstrom": [[0.76, 0.581, 5.989], [4.452, 4.374, 8.155], [8.65, 3.185, 6.878], [4.26, 3.575, 12.137], [9.766, 4.903, 10.572], [4.683, 7.5, 6.688], [5.706, 1.906, 6.082], [0.191, 9.733, 6.696], [2.17, 0.05, 5.336], [8.631, 1.666, 6.289], [6.435, 8.654, 9.913], [4.374, 7.946, 12.943], [9.533, 9.768, 7.838], [3.057, 4.312, 12.942], [4.379, 6.017, 6.076], [10.384, 6.43, 10.683], [1.183, 1.844, 6.914], [1.614, 1.364, 11.61], [8.235, 4.875, 11.221], [7.317, 3.053, 16.35], [5.341, 3.475, 5.817], [5.809, 9.954, 9.099], [7.176, 4.949, 12.467], [3.704, 10.429, 7.592], [3.813, 7.754, 8.044], [3.218, 10.109, 12.44], [6.6, 6.423, 12.817], [9.352, 4.511, 7.482], [2.787, 3.875, 6.178], [0.238, 7.115, 12.136], [4.206, 8.718, 5.698], [1.848, 2.306, 15.812], [9.921, 9.776, 9.455], [2.94, 1.58, 14.909], [1.042, 3.668, 15.366], [9.548, 0.589, 11.663], [7.197, 1.58, 5.539], [4.906, 10.318, 18.179], [3.279, 4.346, 9.282], [7.605, 9.336, 10.841], [8.646, 0.603, 7.531], [3.898, 3.64, 10.561], [1.56, 3.396, 7.126], [2.054, 3.38, 8.671], [3.721, 7.421, 9.624], [1.69, 7.711, 12.641], [3.055, 8.442, 12.162], [3.194, 1.002, 11.486], [2.789, 8.39, 10.535], [7.62, 7.162, 7.837], [9.89, 1.242, 5.296], [4.726, 0.668, 8.622], [9.231, 9.632, 10.954], [4.148, 1.955, 12.383], [8.622, 8.436, 7.834], [0.26, 1.224, 12.556], [7.166, 7.254, 9.362], [3.83, 0.948, 9.977], [5.803, 4.038, 12.349], [9.582, 4.357, 9.078], [0.354, 4.46, 6.847], [9.71, 5.35, 15.932], [4.675, 0.869, 5.362], [4.265, 4.461, 6.531], [0.435, 0.147, 13.79], [3.661, 10.243, 5.966], [3.069, 5.917, 9.715], [8.454, 5.859, 7.253], [0.147, 5.778, 13.164], [5.608, 1.663, 7.698], [6.614, 4.495, 16.267], [6.298, 7.531, 6.95], [4.755, 5.079, 20.039], [6.554, 1.55, 23.702], [7.614, 8.497, 19.739], [5.116, 1.548, 22.176], [6.139, 1.479, 18.523], [10.372, 5.044, 22.172], [6.228, 10.297, 21.889], [8.999, 5.042, 23.64], [3.702, 6.804, 21.697], [10.366, 1.548, 22.173], [7.816, 7.391, 14.9], [5.114, 8.55, 22.182], [3.7, 10.302, 21.694], [7.702, 10.297, 23.274], [8.961, 3.288, 21.689], [3.553, 6.851, 19.502], [7.704, 6.796, 23.274], [7.705, 3.293, 23.272], [10.311, 8.53, 16.098], [2.422, 5.067, 18.862], [3.743, 8.554, 23.654], [1.015, 4.923, 17.223], [7.585, 1.491, 19.914], [8.954, 6.798, 21.689], [3.454, 10.287, 19.595], [8.687, 10.265, 19.577], [1.302, 8.549, 23.701], [0.658, 1.215, 16.222], [2.452, 6.798, 23.279], [8.931, 3.347, 19.588], [6.237, 3.296, 21.881], [2.339, 1.695, 19.75], [7.618, 5.081, 19.51], [3.494, 3.383, 19.515], [0.988, 3.296, 21.881], [6.56, 5.044, 23.702], [0.858, 1.474, 18.373], [2.273, 8.492, 19.92], [2.76, 7.656, 17.69], [2.453, 3.296, 23.275], [7.374, 10.342, 17.903], [10.041, 5.043, 20.12], [0.981, 6.798, 21.888], [4.838, 8.525, 19.976], [0.979, 10.299, 21.888], [8.965, 6.736, 19.527], [2.449, 10.299, 23.278], [8.995, 8.548, 23.644], [10.103, 1.549, 20.022], [6.183, 8.584, 18.288], [3.744, 1.549, 23.65], [3.71, 3.295, 21.693], [6.143, 5.024, 18.179], [6.229, 6.799, 21.89], [1.308, 5.046, 23.701], [10.366, 8.549, 22.174], [5.12, 5.046, 22.177], [5.138, 6.752, 18.104], [5.026, 3.295, 18.221], [10.127, 8.508, 19.975], [8.951, 10.299, 21.687], [7.642, 2.999, 17.969], [4.809, 1.535, 20.074], [6.555, 8.547, 23.704], [2.096, 10.307, 18.088], [4.813, 6.62, 15.195], [1.302, 1.552, 23.703], [0.473, 3.968, 11.078], [0.946, 8.613, 18.342], [6.334, 1.729, 16.286], [3.748, 5.047, 23.646], [8.994, 1.543, 23.647], [9.601, 3.999, 14.587], [5.496, 10.365, 14.332], [10.187, 10.257, 15.418], [8.692, 2.776, 15.552], [2.031, 6.019, 15.86], [7.849, 7.021, 17.681], [6.675, 10.392, 15.7], [0.05, 2.721, 13.259], [2.303, 2.821, 17.328], [2.903, 8.965, 15.15], [5.862, 7.486, 14.1], [3.663, 10.467, 14.429], [9.826, 8.482, 11.978], [0.033, 6.676, 18.068], [8.96, 7.084, 16.149], [1.266, 4.278, 12.662], [8.115, 4.432, 13.691], [6.079, 8.77, 16.228], [10.377, 3.347, 18.127], [3.207, 7.344, 15.906], [8.436, 10.422, 15.153], [10.098, 10.284, 18.114], [5.123, 7.794, 10.38]]}, "structure_after_r2SCAN": {"cell_angstrom": [10.5, 10.5, 29.0], "elements": "Si O O Si Si Si Si O O Si Si O Si O O O O O O Si O O Si O O O O Si O Si O Si O O O O O O Si O O O Si O Si O Si Si O Si O Si Si O O Si O O O O O O O Si O Si O O O O O O O O O Hf Hf Hf O O O Hf O Hf O Hf O Hf Hf Hf O O O Hf O O Hf Hf O O Hf Hf O O O Hf O O Hf O O Hf O O O O O Hf Hf O O Hf O O Hf O O Hf Hf O O O O O O O O O O O Hf O O O Ti O Ti O O O Ti O O O Ti Ga O O Ti Ga O O O Ti O O O", "tags": "00011000001101010111011001100101111101110100111110001101111001001010101012121222221222212211211211212121112211121121212211221222211121121121112211111111111111111111111", "positions_angstrom": [[0.76, 0.581, 5.989], [4.452, 4.374, 8.155], [8.65, 3.185, 6.878], [4.198, 3.587, 12.118], [9.731, 4.938, 10.562], [4.683, 7.5, 6.688], [5.706, 1.906, 6.082], [0.191, 9.733, 6.696], [2.17, 0.05, 5.336], [8.631, 1.666, 6.289], [6.413, 8.644, 9.916], [4.327, 8.053, 12.926], [9.533, 9.768, 7.838], [3.02, 4.362, 12.918], [4.379, 6.017, 6.076], [10.33, 6.474, 10.646], [1.183, 1.844, 6.914], [1.525, 1.412, 11.539], [8.177, 4.919, 11.156], [7.144, 3.152, 16.178], [5.341, 3.475, 5.817], [5.785, 9.949, 9.11], [7.082, 4.979, 12.37], [3.704, 10.429, 7.592], [3.813, 7.754, 8.044], [3.098, 10.152, 12.374], [6.464, 6.427, 12.722], [9.352, 4.511, 7.482], [2.787, 3.875, 6.178], [0.196, 7.142, 12.103], [4.206, 8.718, 5.698], [1.701, 2.432, 15.688], [9.921, 9.777, 9.45], [2.804, 1.695, 14.821], [0.956, 3.815, 15.192], [9.464, 0.624, 11.609], [7.197, 1.58, 5.539], [4.666, 10.413, 17.948], [3.264, 4.358, 9.27], [7.586, 9.324, 10.832], [8.646, 0.603, 7.531], [3.859, 3.64, 10.543], [1.56, 3.396, 7.126], [2.054, 3.38, 8.671], [3.708, 7.419, 9.618], [1.67, 7.698, 12.588], [3.002, 8.489, 12.122], [3.105, 1.044, 11.426], [2.775, 8.415, 10.493], [7.62, 7.162, 7.837], [9.89, 1.242, 5.296], [4.726, 0.668, 8.622], [9.199, 9.648, 10.932], [4.038, 1.974, 12.364], [8.622, 8.436, 7.834], [0.175, 1.266, 12.49], [7.151, 7.254, 9.356], [3.801, 0.97, 9.949], [5.756, 4.009, 12.286], [9.582, 4.357, 9.078], [0.354, 4.46, 6.847], [9.544, 5.411, 15.816], [4.675, 0.869, 5.362], [4.265, 4.461, 6.531], [0.359, 0.188, 13.722], [3.661, 10.243, 5.966], [3.045, 5.924, 9.705], [8.454, 5.859, 7.253], [0.064, 5.83, 13.14], [5.608, 1.663, 7.698], [6.454, 4.596, 16.069], [6.298, 7.531, 6.95], [4.509, 5.174, 19.829], [6.27, 1.657, 23.495], [7.342, 8.608, 19.532], [4.832, 1.656, 21.969], [5.887, 1.575, 18.31], [10.088, 5.151, 21.965], [5.944, 10.404, 21.682], [8.715, 5.15, 23.433], [3.418, 6.911, 21.49], [10.082, 1.655, 21.966], [7.689, 7.459, 14.742], [4.83, 8.657, 21.975], [3.416, 10.409, 21.487], [7.418, 10.404, 23.067], [8.677, 3.395, 21.482], [3.322, 6.959, 19.313], [7.42, 6.903, 23.068], [7.421, 3.4, 23.065], [10.175, 8.617, 15.941], [2.184, 5.2, 18.698], [3.459, 8.661, 23.447], [0.816, 5.052, 17.071], [7.299, 1.558, 19.712], [8.67, 6.905, 21.483], [3.217, 10.385, 19.387], [8.428, 10.368, 19.357], [1.018, 8.656, 23.494], [0.478, 1.379, 16.066], [2.168, 6.905, 23.072], [8.694, 3.473, 19.387], [5.953, 3.404, 21.674], [2.068, 1.798, 19.586], [7.369, 5.213, 19.284], [3.242, 3.47, 19.302], [0.704, 3.403, 21.674], [6.276, 5.152, 23.495], [0.608, 1.586, 18.204], [2.015, 8.594, 19.746], [2.567, 7.795, 17.537], [2.169, 3.403, 23.068], [7.135, 10.431, 17.664], [9.779, 5.16, 19.915], [0.697, 6.905, 21.681], [4.589, 8.641, 19.759], [0.695, 10.406, 21.681], [8.717, 6.859, 19.325], [2.165, 10.406, 23.071], [8.711, 8.655, 23.438], [9.818, 1.646, 19.811], [5.944, 8.683, 18.054], [3.46, 1.656, 23.444], [3.426, 3.402, 21.486], [5.896, 5.102, 17.967], [5.945, 6.906, 21.684], [1.024, 5.153, 23.494], [10.082, 8.656, 21.967], [4.836, 5.153, 21.97], [4.924, 6.849, 17.899], [4.782, 3.39, 18.007], [9.861, 8.64, 19.766], [8.667, 10.406, 21.48], [7.397, 3.117, 17.81], [4.537, 1.638, 19.85], [6.271, 8.654, 23.497], [1.852, 10.418, 17.905], [4.643, 6.598, 15.115], [1.018, 1.659, 23.496], [0.451, 4.039, 11.102], [0.718, 8.722, 18.158], [6.158, 1.844, 16.102], [3.464, 5.154, 23.439], [8.71, 1.65, 23.44], [9.475, 4.036, 14.484], [5.344, 10.62, 14.188], [10.025, 10.357, 15.317], [8.56, 2.838, 15.476], [1.833, 6.177, 15.724], [7.682, 7.186, 17.473], [6.52, 10.502, 15.511], [-0.072, 2.739, 13.204], [2.112, 2.95, 17.212], [2.782, 9.087, 15.052], [5.748, 7.458, 14.069], [3.524, 10.591, 14.331], [9.814, 8.525, 11.969], [-0.178, 6.79, 17.893], [8.838, 7.168, 15.993], [1.219, 4.332, 12.707], [8.008, 4.478, 13.604], [5.86, 8.836, 15.957], [10.163, 3.468, 17.954], [3.065, 7.446, 15.772], [8.286, 10.51, 14.968], [9.846, 10.397, 17.867], [5.107, 7.775, 10.382]]}, "run_times": ["melt and quench of 2 cells with the learned potential PET-MAD, 64 runs (167 atoms): 2,525 to 5,817 s each on 4 vCPUs (AMD EPYC, Intel Xeon).", "r²SCAN relaxation, 128 runs (167 atoms): 104 to 1,191 s each on 16 vCPUs (AMD EPYC, Intel Xeon).", "HSE06 single point, 4 runs (167 atoms): 773 to 1,158 s each on 16 vCPUs (Intel Xeon)."]}